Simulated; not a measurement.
{"formula": "SiN2", "space_group": "Pa-3", "property": "point defect", "of": {"defect": "interstitial H"}, "method": {"name": "HSE06 supercell at one k-point, with the atoms held where r²SCAN left them after a search in PBEsol, and corrected for its size", "program": "VASP 6.6.1, with our DFT code for the band gap and the permittivities, and pydefect 0.10.1 for the correction", "known_error": "This sort of defect wasn't checked systematically, but donors' levels deeper than 0.1 eV were 0.3 eV from measured ones on average, and anion vacancies' 0.5 eV."}, "notes": ["Charges from +1 to −1 were calculated, in a supercell of 108 atoms whose images lie 9.9 Å apart. There, at one mean-value k-point, away from Γ, VASP relaxed ten defect structures with PBEsol, and then, with r²SCAN, the best at each charge that the defect held. A relaxation stops, often at its first step in the second functional, once it is predicted to gain under 4 meV more in the first or 8 meV in the second, and that gain is counted. One that runs out of steps may have up to 50 meV left. The size correction (after Kumagai and Oba) uses a static permittivity of 10.7.", "Only the nearest neighbours are listed, so longer bonds may be left out.", "The remaining notes are on the crystal's structure and ground state.", "The gap in r²SCAN is typically 20 to 30% too narrow, by our tests."], "caution": "Some of these results are doubtful; see the notes after them.", "values": {"host_band_gap_eV": 6.73, "stable_charges": [1, -1], "transition_levels": [{"charges": "+1/-1", "above_valence_band_eV": 2.55, "below_conduction_band_eV": 4.18}]}, "structure": {"cell": {"a": 4.44}, "sites": [["Si", "4a", 0, 0, 0], ["N", "8c", 0.4043, 0.4043, 0.4043]], "relaxed_in": "r²SCAN", "starting_structure": "a calculated one from the Open Quantum Materials Database"}, "ground_state": {"method": "r²SCAN", "program": "our DFT code", "energy_above_hull_meV_per_atom": 375, "magnetic_order": "none"}, "notes_on_the_results": {"notes": ["VASP then ran HSE06 on three of the defect's structures and on the perfect cell, with the atoms held. Those are the states that were stable in r²SCAN or might become so, and the hybrid hasn't tested any other charge. The valence-band top is the perfect cell's highest level, moved by r²SCAN's step from its k-point to the true top, and the gap of 6.7 eV is HSE06's by our DFT code.", "As the Fermi level rises through the gap, the defect's charge goes from +1 to −1. (+1/−1) lies 2.55 eV above the valence-band top and 4.18 eV below the conduction-band bottom. It takes more than one electron at once (negative U), and there the charge 0 lies 0.31 eV higher.", "Counting from the valence-band top, the study from r²SCAN's energies, in the same gap, has (+1/−1) at 2.59 eV.", "At a charge of +1, it has 1 N at 1.06 Å. At a charge of −1, it has 1 N at 1.01 Å.", "HSE06 often makes so wide a gap too narrow, by a few tenths of an eV or, in the widest, by over 2 eV, so levels may lie further from one edge or both than is given, and one just inside the true gap may be missed."]}, "run_times": {"this_property": ["Our DFT code, r²SCAN single point (12 atoms, 5×5×5 k-mesh): 6 s on 4 vCPUs (AMD EPYC).", "Our DFT code, HSE06 single point with band energies (12 atoms, 54 k-points, bands at 4 k-points): 14 s on 16 vCPUs (AMD EPYC).", "Our DFT code, r²SCAN single point with band energies (12 atoms, 250 k-points, bands at 4 k-points): 3 s on 4 vCPUs (AMD EPYC).", "Our DFT code, r²SCAN DFPT Γ-point phonons, permittivity and Born charges with their ground state (12 atoms, 5×5×5 k-mesh, 5×5×5 k-mesh for the density and further k-points of its own for the field's response): 8 s on 16 vCPUs (AMD EPYC).", "pydefect, finite-size charge corrections, 12 runs: 2 to 3 s each on 4 vCPUs (AMD EPYC), summing to 31 s.", "Its runs, timed or not, include those on the perfect crystal, and the semilocal search for the defect's structures."]}}